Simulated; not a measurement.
{"formula": "NiRu2PtAl4", "space_group": "R-3m", "property": "optical response and colour of a metal", "method": {"name": "r²SCAN", "program": "dft", "known_error": "In our tests on 21 metals, its reflectance near 633 nm missed the measured one by 4 percentage points in the median, but by 19 to 28 in copper, TiN and AuAl₂, and in an earlier test by 38 in VN."}, "notes": ["The spectrum is that of independent particles, without local fields or spin–orbit coupling. The free electrons' damping isn't calculated, but taken as 0.1 eV. The transitions between bands are smeared by 0.1 eV, and their lifetimes, which would smooth peaks and dips, are left out.", "A reflectance is a flat surface's at normal incidence, and the colour is that of its mirror reflection in daylight. They and ε are means over polarisations. The film is free-standing and has that mean ε, and the sunlight is AM1.5G. The sphere is far smaller than the wavelength, and a value for a range is a mean over photon energy. The dip is the lowest clear local minimum from 390 to 750 nm, and its place is only rough.", "The lowest plasmon is taken as the first energy at which ε₁ rises through zero with an ε₂ under 2, or under 5 if that zero is sharp. The strongest peak of energy loss can lie far higher. Over 8 eV ε₁ often grazes zero, so the plasmon can be many eV wide, and another zero could have counted. Its energy hasn't been tested against measurement."], "structure": {"cell": {"a": 4.192, "c": 20.569}, "sites": [["Ni", "3a", 0, 0, 0], ["Ru", "6c", 0, 0, 0.2506], ["Pt", "3b", 0, 0, 0.5], ["Al", "6c", 0, 0, 0.1218], ["Al", "6c", 0, 0, 0.3725]], "relaxed_in": "r²SCAN", "starting_structure": "a calculated one from the Alexandria database"}, "values": {"unscreened_plasma_energy_of_free_electrons_eV": 4.46, "least_unscreened_plasma_energy_over_polarisations_eV": 4.25, "polarisation_of_plasmon_and_onset": "none, as they are those of the mean ε", "lowest_plasmon_eV": 20.73, "interband_onset_eV": null, "reflectance_percent": {"450 nm": 42, "550 nm": 47, "633 nm": 49, "650 nm": 49}, "permittivity_at_633_nm": {"ε1": 0.62, "ε2": 15}, "dip_in_reflectance": {"wavelength_nm": 410, "reflectance_percent": 34}, "interband_ε2": {"0.5 eV": 41, "0.75 eV": 28, "1 eV": 24, "1.25 eV": 22, "1.5 eV": 19, "2 eV": 15, "3 eV": 8.4, "5 eV": 6.9}, "colour_CIELAB": {"L*": 74, "a*": -2, "b*": 5, "C*": 5}, "sunlight_absorbed_by_an_opaque_piece_percent": 47, "daylight_through_a_10_nm_film_percent": 30, "width_of_hyperbolic_range_eV": 0.0, "absorption_of_a_small_sphere_in_water_um2_per_um3": {"400 to 700 nm": 19, "700 to 1350 nm": 6.8}, "mean_interband_ε2_from_800_to_2500_nm": 26}, "ground_state": {"method": "r²SCAN", "program": "dft", "energy_above_hull_meV_per_atom": 46, "magnetic_order": "none"}, "notes_on_the_results": {"notes": ["The free electrons' plasma energy is 4.46 eV (4.6 across c and 4.3 along c). The mean ε₁ first rises through zero at 1.79 eV, but with an ε₂ of 17 that is too damped to count as a plasmon. The lowest zero that is sharp, or has little loss, is the plasmon at 20.73 eV.", "The mean ε₂ of the transitions between bands is already over 1 at 0.3 eV, the lowest energy that is looked at, so no onset is given. A clear window, in which it stays under 1 just above the plasmon, is looked for only where the plasmon lies under 5 eV.", "Between 0.5 and 5 eV, a small sphere of it in water absorbs with its most prominent peak at 2.80 eV, where its cross-section for each volume is 29 μm² per μm³ and ε is −0.37 + 8.5i for the polarisation that absorbs most. By 5 eV that cross-section has risen further, to 45. The sphere's plasmon needs ε₁ near −3.5 and a small ε₂.", "From 7.85 eV to 8 eV, the highest that is looked at, ε₁ is negative for one polarisation and positive for another, and that is the widest of several such stretches. But to count as hyperbolic it has to be larger in size than ε₂ in both, and no such range is 0.05 eV wide. Within that stretch it comes nearest at 7.94 eV, where ε is −0.57 + 9.3i across c and 0.63 + 9.7i along c."]}, "run_times": {"this_property": ["r²SCAN single point with independent-particle optics (8 atoms, 784 k-points, 95 bands, k·p interpolation between the k-points): 86 s on 4 vCPUs (AMD EPYC)."]}}